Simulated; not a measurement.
{"formula": "SrCaTe2", "space_group": "R-3m", "property": "lattice thermal conductivity", "of": {"temperature_K": 600}, "method": {"name": "the phonons' Boltzmann equation with three-phonon, four-phonon and isotope scattering, and wave-like tunnelling between branches, on forces from r²SCAN+rVV10", "program": "The DFT code, phono3py 4.13 and FourPhonon 1.3, with our own scripts for the force constants", "known_error": "In our test of r²SCAN near 300 K on 44 crystals that are bonded in three dimensions, it lay typically 13% above single crystals' measured values and 50% above polycrystals', and one in ten was off by a factor of 2."}, "notes": ["Sr and Ca are ordered here on sites with like surroundings, over which a real sample may mix them at random. The conductivity is the ordered model's. Scattering by disorder is left out, so the disordered alloy's may be several times lower, above all where it mixes unlike masses.", "The conductivity is a mean over directions, for the perfect lattice as it is at 0 K, whether or not that survives to this temperature.", "The force constants were fitted to the forces in 108 randomly displaced supercells, with Born charges found by perturbation theory with r²SCAN.", "The strongest bonds set the cubic forces' share, which says little of a loosely held atom.", "The carriers' medians are weighted by the heat that each mode carries, and that of the free path needn't be the product of the other two. These medians follow whichever modes still carry the heat, so more scattering can raise them.", "Branches are counted from the lowest at each wavevector.", "The phonons' mesh has 3,249 wavevectors, and a listed mode's share of the heat is that of all its equivalent wavevectors together. The modes nearest Γ also stand for the longer waves that the mesh misses, so their shares, and those of the lowest frequencies, depend on the mesh. The four-phonon rates are sampled at random, so the lifetime and share of a mode that is scattered mostly that way can be far off.", "Tunnelling between branches is in the conductivity, and is left out of the shares of the heat and of the medians. Tunnelling isn't calculated again for any figure in grains, with one isotope or without four-phonon scattering.", "The grains' walls are taken to scatter every phonon.", "Wavevectors q are in the reciprocal axes of the conventional cell.", "The values leave out spin–orbit coupling.", "The remaining notes are on the crystal's structure and ground state.", "The gap in r²SCAN+rVV10 is typically 20 to 30% too narrow, by our tests.", "With spin–orbit coupling a gap in r²SCAN+rVV10 is usually too narrow, so it needn't be nearer the real one than the gap without."], "structure": {"cell": {"a": 4.6, "c": 22.555}, "sites": [["Sr", "3a", 0, 0, 0], ["Ca", "3b", 0, 0, 0.5], ["Te", "6c", 0, 0, 0.2458]], "relaxed_in": "r²SCAN+rVV10", "starting_structure": "a calculated one from the Alexandria database"}, "values": {"conductivity_W_per_m_K": 3.1, "conductivity_by_axis_W_per_m_K": {"a": 3.0, "b": 3.0, "c": 3.3}, "isotopically_pure_conductivity_W_per_m_K": 3.2, "conductivity_in_100_nm_grains_W_per_m_K": 2.5, "lattice_thermal_diffusivity_mm2_per_s": 2.6, "isochoric_heat_capacity_MJ_per_m3_K": 1.19, "heat_carriers": {"median_free_path_nm": 15, "median_speed_km_per_s": 1.8, "median_lifetime_ps": 7.2, "percent_of_heat_capacity_that_carries_half_the_heat": 5.8}, "frequency_below_which_heat_is_carried_cm-1": {"50%": 55, "90%": 93}, "percent_of_heat_by_frequency_cm-1": {"0 to 20": 11, "20 to 40": 18, "40 to 60": 30, "60 to 80": 22, "80 to 100": 14, "100 to 120": 3, "over 120": 3}, "percent_of_heat_by_branch": {"1": 33, "2": 24, "3": 20, "4": 8, "5": 8, "6": 4, "7 to 12": 4}, "modes_that_carry_the_most_heat": [{"branch": 1, "at": "q = (1/19, 1/19, 0)", "equivalent_wavevectors": 6, "frequency_cm-1": 15, "speed_km_per_s": 1.9, "lifetime_ps": 250, "percent_of_heat": 2.3}, {"branch": 3, "at": "q = (0, 0, 1/3)", "equivalent_wavevectors": 2, "frequency_cm-1": 18, "speed_km_per_s": 3.7, "lifetime_ps": 110, "percent_of_heat": 2.0}, {"branch": 1, "at": "q = (1/19, 1/19, 2/3)", "equivalent_wavevectors": 12, "frequency_cm-1": 24, "speed_km_per_s": 1.8, "lifetime_ps": 120, "percent_of_heat": 1.6}, {"branch": 1, "at": "q = (0, 1/19, 1/3)", "equivalent_wavevectors": 6, "frequency_cm-1": 13, "speed_km_per_s": 2.1, "lifetime_ps": 100, "percent_of_heat": 1.4}, {"branch": 2, "at": "q = (1/19, 0, 1/3)", "equivalent_wavevectors": 6, "frequency_cm-1": 14, "speed_km_per_s": 2.2, "lifetime_ps": 64, "percent_of_heat": 1.0}, {"branch": 1, "at": "q = (1/19, 0, 1/3)", "equivalent_wavevectors": 6, "frequency_cm-1": 13, "speed_km_per_s": 2.0, "lifetime_ps": 73, "percent_of_heat": 0.9}, {"branch": 1, "at": "q = (2/19, 1/19, 1/3)", "equivalent_wavevectors": 12, "frequency_cm-1": 24, "speed_km_per_s": 1.9, "lifetime_ps": 57, "percent_of_heat": 0.8}, {"branch": 2, "at": "q = (2/19, 0, 1/3)", "equivalent_wavevectors": 6, "frequency_cm-1": 20, "speed_km_per_s": 1.9, "lifetime_ps": 88, "percent_of_heat": 0.7}], "heat_capacity_weighted_anharmonic_linewidth_percent_of_frequency": 3.0, "that_linewidth_without_four_phonon_scattering_percent": 1.7, "cubic_forces_at_classical_thermal_displacements_percent_of_harmonic": 28, "four_phonon_percent_of_heat_carrying_phonons_scattering": 19, "tunnelling_percent_of_conductivity": 4}, "ground_state": {"method": "r²SCAN+rVV10", "program": "dft", "energy_above_hull_meV_per_atom": 6, "magnetic_order": "none"}, "notes_on_the_results": {"notes": ["The conductivity would be 28% higher without four-phonon scattering, and 1% lower in the relaxation-time approximation.", "Our own correction for the longest sound waves, which phono3py's mesh samples poorly, gives 4% of the conductivity.", "A separate calculation of its harmonic spectrum, by frozen waves, found no imaginary mode at its own wavevectors."]}, "run_times": {"this_property": ["Drawing of randomly displaced supercells: 1 s on 4 vCPUs (AMD EPYC).", "r²SCAN+rVV10 single point, 60 runs: from 38 s (16 atoms, 2×2×2 k-mesh) to 2.2 min (32 atoms, 4 k-points) on 4 vCPUs, summing to 79 min.", "r²SCAN+rVV10 single point, 52 runs: from 22 s (20 atoms, 16 k-points) to 95 s (32 atoms, 18 k-points) on 16 vCPUs, summing to 33 min.", "r²SCAN DFPT permittivity and Born charges with their ground state (4 atoms, 108 k-points, 144-point k-mesh for the field's response in a reduced basis): 1.9 min on 4 vCPUs (Intel Xeon).", "phono3py and FourPhonon, phonon Boltzmann transport with three-phonon scattering and randomly sampled four-phonon processes, after a fit of force constants to given forces (4 atoms, 3,249 three-phonon q-points): 2.8 min on 16 vCPUs (AMD EPYC).", "Together these used 15 vCPU-hours."]}}